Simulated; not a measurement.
{"formula": "Y2VO5", "space_group": "C2/c", "property": "surface energy and band edges", "of": {"face": "(2 0 -1)", "termination": "O, with O at 1.04 Å beneath it as cut"}, "method": {"name": "r²SCAN+U (U = 1 eV on V) on a slab", "program": "dft", "known_error": "Magnets with a gap are untested, and on ten faces of other crystals ionisation energies were on average 0.8 eV too low in r²SCAN and 0.4 eV off in HSE06, and up to 1.7 and 1.1 too low. No slab in those tests had a U."}, "notes": ["The slab was started in the crystal's magnetic order, and no other was tried at the face.", "The moments are sizes, for each element's outermost atoms, however deep those lie. Each is within a sphere whose radius is about 0.4 of its atom's shortest bond, so a change in that bond at the face changes the value by that alone.", "The cut isn't flat, but goes round some atoms.", "The cut breaks 13.0 Y–O (2.20 to 2.39 Å) bonds per nm², for the two new faces together.", "The slab is bare and stoichiometric. A learned potential (PET-OMat) chose its cut and starting positions, from which r²SCAN+U relaxed it, with its middle held. A reconstruction may have been missed.", "The remaining notes are on the crystal's structure and ground state.", "r²SCAN+U can choose the wrong magnetic order, or give one to a crystal that really has none.", "A U can give moments to a compound with one d electron that really has none, as it does the metal SrVO₃, and VO₂, whose ions really pair."], "caution": "Some of these results are doubtful; see the notes after them.", "structure": {"cell": {"a": 15.082, "b": 6.828, "c": 10.26, "beta": 121.75}, "sites": [["Y", "8f", 0.0326, 0.2396, 0.4557], ["Y", "8f", 0.1339, 0.1417, 0.8328], ["V", "8f", 0.1856, 0.4038, 0.3102], ["O", "8f", 0.0202, 0.1036, 0.903], ["O", "8f", 0.078, 0.515, 0.1473], ["O", "8f", 0.1115, 0.191, 0.3084], ["O", "8f", 0.194, 0.1596, 0.6674], ["O", "8f", 0.2064, 0.4298, 0.9576]], "relaxed_in": "r²SCAN+U (U = 1 eV on V)", "starting_structure": "a calculated one from the Materials Project", "slab": {"atoms": 96, "thickness_A": 22.0, "surface_cell": {"a": 6.83, "b": 9.61, "gamma": 69.2}}}, "values": {"surface_energy_J_per_m2": 0.86, "ionisation_energy_eV": 3.94, "electron_affinity_eV": 2.77, "gap_at_face_eV": 1.17, "tensile_surface_stress_averaged_over_directions_N_per_m": 0.8, "outer_atoms_move_out_from_slab_middle_A": {"O": -0.38}, "moment_within_spheres_of_topmost_atoms_μB": {"V": 0.69}, "their_moment_within_spheres_in_the_crystal_μB": {"V": 0.71}}, "ground_state": {"method": "r²SCAN+U", "program": "dft", "energy_above_hull_meV_per_atom": 68, "magnetic_order": "ferromagnetic", "kind_of_order_is_decided_in_this_method": false}, "notes_on_the_results": {"notes": ["Relaxing moves O atoms by up to 1.1 Å, so the values are of a face that has rearranged, and may no longer end as it was cut.", "A calculation of the band edges in HSE06 failed.", "In the slab's middle, the orbitals that have a U started from the crystal's own filling. Near its faces they went on from a thinner slab's, which had started from that too. The free atoms were slightly shaken. Some or all of the outer V ions ended in another filling than the crystal's. The outer ions' other fillings weren't searched, and one may lie lower.", "The remaining notes are on the crystal's structure and ground state.", "The magnetic order is undecided, since the lowest states are too close to rank with confidence.", "The gap depends on the order: in r²SCAN+U and on the same k-points, another state, with opposed spins and no net moment, has a gap that is 0.10 eV wider."]}, "run_times": {"this_property": ["The learned potential PET-OMat, first guess at the structure, which DFT may not use (32 atoms): 10 s on 4 vCPUs (AMD EPYC).", "The learned potential PET-OMat, screening and relaxations of candidate slabs, 4 runs: from 1.8 min (at most 96 atoms, 1 face) to 11 min (at most 96 atoms, 12 faces) on 16 vCPUs, summing to 20 min.", "r²SCAN+U relaxation in a fixed cell, 10 runs (spin-polarised): from 4.3 min (32 atoms, 3×3×3 k-mesh, 6 steps) to 47 min (96 atoms, 6 k-points, cell with vacuum, 8 steps) on 16 vCPUs (AMD EPYC), summing to 3.9 h.", "r²SCAN+U single point, 14 runs (spin-polarised): from 22 s (32 atoms, 3×3×3 k-mesh) to 11 min (96 atoms, 9 k-points, cell with vacuum) on 16 vCPUs (AMD EPYC), summing to 55 min.", "r²SCAN+U single point with band energies, 3 runs (96 atoms, 9 k-points, spin-polarised, cell with vacuum): from 18 min (bands at 17 k-points) to 23 min (bands at 20 k-points) on 32 vCPUs (Intel Xeon), summing to 60 min.", "r²SCAN+U single point with band energies (32 atoms, 18 k-points, bands at 1 k-point, spin-polarised): 23 s on 16 vCPUs (AMD EPYC).", "HSE06 single point with band energies (32 atoms, 18 k-points, bands at 3 k-points, spin-polarised): 11 min on 16 vCPUs (AMD EPYC).", "HSE06 single point, unfinished, 2 runs (64 atoms, 4 k-points, spin-polarised, cell with vacuum): 6.7 to 20 h each on 16 vCPUs (AMD EPYC).", "HSE06 single point (64 atoms, 4 k-points, spin-polarised, cell with vacuum): 94 min on 16 vCPUs (AMD EPYC).", "Together these used 570 vCPU-hours.", "These runs were for 4 cuts of its faces together."]}}